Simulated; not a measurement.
{"formula": "PbScO(AsO4)", "space_group": "C2/c", "property": "relaxed structure and formation energy", "method": {"name": "r²SCAN", "program": "dft", "known_error": "On oxides and halides in our tests, it missed measured formation enthalpies by 0.07 eV per atom and volumes by 1% on average. Its competing phases and elements may have used any of our builds. Put on one zero, their energies agreed within 0.13 meV per atom in nine of ten, but about one magnetic run in fifty ended in another state."}, "notes": ["A learned potential took the relaxation's first steps, and DFT finished it. No distortion of lower symmetry was looked for, except any that an order of spins or orbitals brings, so the crystal may be unstable against one.", "The values with spin–orbit coupling rest on a further run, with no atom moved. All the others leave it out. In our tests on four compounds of Pb, formation energies lay 0.12 eV per atom below measured enthalpies on average without the coupling, and 0.03 below with it.", "The hull is built from a list of measured and predicted phases of these elements, in the same method. Most of those were relaxed by a learned potential and then loosely by DFT, which in a few left the potential's cell as it was.", "In our tests the cohesive energies of 22 transition metals missed by 0.4 eV per atom on average, and a compound carries its elements' errors in proportion.", "Without spin–orbit coupling, which lowers free atoms of Tl, Pb, Bi and Po, the cohesive energy is too high.", "A label such as O1 counts that element's sites, in the structure's order.", "Our list of phases has no other structure of this formula, so none was compared.", "The gap in r²SCAN is typically 20 to 30% too narrow, by our tests.", "With spin–orbit coupling a gap in r²SCAN is usually too narrow, so it needn't be nearer the real one than the gap without."], "values": {"formation_energy_eV_per_atom": -2.198, "energy_above_hull_meV_per_atom": 10, "cohesive_energy_eV_per_atom": 5.19, "band_gap_eV": 3.76, "gap_is_direct": false, "least_direct_gap_eV": 3.94, "density_g_per_cm3": 6.0, "volume_Å3_per_atom": 14.09, "magnetic_order": "none", "formation_energy_with_spin_orbit_eV_per_atom": -2.158, "band_gap_with_spin_orbit_eV": 3.56, "least_direct_gap_with_spin_orbit_eV": 3.74, "dimensions_of_bonding": 3, "is_polar": false, "nearest_neighbours_Å": {"As–O": 1.68, "Sc–O": 1.99, "Pb–O": 2.22}, "neighbours": {"Pb": "7 O (1 at 2.22 and 6 at 2.59 to 2.91 Å) [2 more O at 3.39 Å]", "Sc": "6 O (2 at 1.99, 2 at 2.18 and 2 at 2.21 Å) [ScO₆ octahedron, uneven bonds, angles 85 to 95°]", "As": "4 O (2 at 1.68 and 2 at 1.71 Å) [AsO₄ tetrahedron]", "O1": "2 Sc at 1.99 Å (137° apart) and 1 Pb at 2.22 Å", "O2": "1 As at 1.71 Å, 1 Sc at 2.21 Å (As–O–Sc 129°) and 2 Pb at 2.59 and 2.71 Å", "O3": "1 As at 1.68 Å, 1 Sc at 2.18 Å (As–O–Sc 143°) and 1 Pb at 2.91 Å"}, "shortest_distances_of_other_pairs_Å": {"Pb–Sc": 3.48, "Sc–Sc": 3.7}, "lowest_mixture_of_other_formulas": [{"formula": "Pb3(AsO4)2", "space_group": "P2_1/c", "share_of_atoms": 0.542, "formation_energy_eV_per_atom": -1.453, "structure_is_from": "the Materials Project"}, {"formula": "ScAsO4", "space_group": "I4_1/amd", "share_of_atoms": 0.25, "formation_energy_eV_per_atom": -2.471, "structure_is_from": "the Materials Project"}, {"formula": "Sc2O3", "space_group": "Ia-3", "share_of_atoms": 0.208, "formation_energy_eV_per_atom": -3.857, "structure_is_from": "the Materials Project"}], "energy_above_that_mixture_meV_per_atom": 10}, "structure": {"cell": {"a": 7.03, "b": 9.481, "c": 7.408, "beta": 114.04}, "sites": [["Pb", "4e", 0, 0.3111, 0.25], ["Sc", "4a", 0, 0, 0], ["As", "4e", 0, 0.682, 0.25], ["O", "4e", 0, 0.0772, 0.25], ["O", "8f", 0.1001, 0.2131, 0.6215], ["O", "8f", 0.1858, 0.4187, 0.9167]], "relaxed_in": "r²SCAN", "before_relaxation": {"source": "a calculated one from the Alexandria database", "space_group": "C2/c", "cell": {"a": 7.137, "b": 9.566, "c": 7.508, "beta": 114.02}, "sites": [["Pb", "4e", 0, 0.3102, 0.25], ["Sc", "4a", 0, 0, 0], ["As", "4e", 0, 0.6805, 0.25], ["O", "4e", 0, 0.0749, 0.25], ["O", "8f", 0.0996, 0.2137, 0.6196], ["O", "8f", 0.1858, 0.4222, 0.9166]]}}, "notes_on_the_results": {"notes": ["Through its 7 O, Pb shares edges with 2 Pb, 4 Sc and 1 As, and corners with 4 As. Through its 6 O, Sc shares edges with 4 Pb, and corners with 2 Sc (Sc–O–Sc 137°) and 4 As. Through its 4 O, As shares an edge with 1 Pb, and corners with 4 Pb and 4 Sc.", "The formation energy is relative to fcc Pb, hcp Sc (ferromagnetic in r²SCAN, unlike the real metal; the moments lower that metal by about 40 meV per Sc atom), black As (not its usual form) and O₂ molecules.", "No moments survive from a start with parallel spins.", "The band gap is indirect, from Γ to a point near k = (0.37, 0.25, −0.45). The least direct gap lies at a point near k = (0.29, 0, −0.33). Here k is in the reciprocal axes of the conventional cell."]}, "run_times": {"relaxation_and_ground_state": ["The learned potential PET-MAD, first guess at the structure, which DFT may not use (16 atoms): 10 s on 4 vCPUs (Intel Xeon).", "r²SCAN single point, 2 runs (16 atoms): 7 s (30 k-points) and 21 s (45 k-points, spin-polarised) on 4 vCPUs (Intel Xeon).", "r²SCAN single point (16 atoms, 180 k-points): 16 s on 16 vCPUs (Intel Xeon).", "r²SCAN relaxation (16 atoms, 45 k-points, 5 steps): 8 s on 16 vCPUs (Intel Xeon).", "r²SCAN single point with band energies (16 atoms, 45 k-points, bands at 118 k-points): 14 s on 16 vCPUs (Intel Xeon).", "r²SCAN single point with band energies, 2 runs (16 atoms, 45 k-points): 24 s (bands at 41 k-points) and 25 s (bands at 17 k-points) on 4 vCPUs (Intel Xeon).", "r²SCAN+SOC single point with band energies, 2 runs (16 atoms, 30 k-points): 21 s (bands at 13 k-points) and 34 s (with a search for the band edges over many further k-points) on 16 vCPUs (Intel Xeon).", "Together these used 31 vCPU-minutes."]}}